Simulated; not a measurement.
{"material": "amorphous AlTaO₄ on Ge", "family": "amorphous insulators on silicon, germanium and other cubic channels", "design": {"channel": "Ge", "host": "Ta", "guest": "Al", "share": 0.5, "nitrogen": 0}, "what": "one periodic stack of amorphous AlTaO₄ and Ge(001), with two interfaces", "formula": "Al22Ta22Ge88O104", "method": "A stack is periodic, with two abrupt interfaces on Ge(001), and has no native oxide, interlayer, hydrogen or fixed charge. The insulator has just enough extra anions to take the electrons of the faces' cut bonds. The insulator was melted and quenched between the faces by the learned potential PET-MAD, with every mass set to 25 u, under restraints that keep the channel whole, its back bonds free of anions, the anions apart and the film unpolarised. Then r²SCAN relaxed it for up to about eight steps at one k-point, with the channel's inner planes held, and lined up the two sides by the potentials at their atoms. The insulator's edges are medians over 6 cells of the glass alone, which PET-MAD quenched and r²SCAN relaxed. They are from PBE0 with 1/ε∞ of exact exchange, in one snapshot of PET-MAD's zero-point and 300 K vibrations. The channel's edges are HSE06's at r²SCAN's lattice, with the valence edge raised as spin–orbit coupling raises r²SCAN's. The code is our DFT code, but for the channel's lattice and spin–orbit shift and the glass's ε∞, which are VASP's.", "check_against_measurements": {"summary": "This method failed its check, against internal photoemission from one group on 12 channels and photoemission from seven groups on silicon. Between channels, a change in the insulator's conduction edge over the channel's valence edge was 0.68 eV off (root mean square), where 0.5 was allowed and predicting no change gives 0.70. A change of insulator was 0.69 eV off for electrons, against 0.64, and 0.87 for holes, against 0.92. Without silica, both were about twice as far off as predicting no change. Against internal photoemission, the conduction edges of insulators other than silica lay 0.5 eV too low on silicon, on average, and 0.5 eV too high on germanium. Barriers for holes were 0.7 eV too high on average, and Al₂O₃'s and HfO₂'s on silicon 0.9 to 2.3 eV too high. Nine of the alloy channels weren't compared, SiGe among them. The channel's gap, which the barrier for electrons subtracts, is unchecked, as are the density, the permittivity and the bonds.", "properties": {}}, "caveats": ["The potential feels no long-range field, and it sets where the ions near the interface end up, and so the interface's dipole. Melting eight pairs again in r²SCAN moved their mean barriers by up to 0.7 eV, and the standard errors leave that out.", "A stack has a gap if r²SCAN gives it over 0.3 eV at its one k-point. The others are averaged in, and the mean is unsound if they are the majority.", "By our own rule, a cell is partly crystallised if its cations' strongest Bragg peak is over half a perfect crystal's. Glassy ones have 0.15 to 0.4 of it, and some lie between.", "The hybrid's gaps of these glasses can miss those of real films by about 2 eV either way. Silica's is 9.9 eV against a measured 8.9 (Afanas'ev and Stesmans, 2000)."], "against_photoemission": "This very pair wasn't compared. In the check's Al₂O₃ on Ge, the insulator's conduction edge over the channel's valence edge is 0.58 eV above one group's measured value, and the barrier for holes is 0.48 eV above what follows from that group's gap of the insulator. This design may miss by another amount.", "this_stack": {"electron_barrier_ev": 1.726, "hole_barrier_ev": 4.017, "r2scan_gap_at_one_k_point_ev": 0.771}, "mean_of_all_stacks": {"electron_barrier_ev": 2.208, "hole_barrier_ev": 3.535, "percent_with_a_gap": 80.0}, "partly_crystallised": false, "strongest_bragg_peak_of_the_cations": 0.244, "mean_atom_of_the_channel_faces": {"bonds_to_insulator_anions": 2.125, "bonds_to_insulator_cations": 0.0, "bonds_along_the_face": 0.0, "share_with_under_four_bonds": 0.0}, "largest_force_left_ev_angstrom": 0.098, "quench_ps": 13.8, "structure_from_learned_potential": {"lattice_angstrom": [[11.361, 0.0, 0.0], [0.0, 11.361, 0.0], [0.0, 0.0, 32.913]], "sites_fractional": [["Ge", 0.0206, 0.0778, 0.4426], ["Ge", 0.2467, 0.2231, 0.4385], ["Ge", 0.9746, 0.4947, 0.4274], ["Ge", 0.2771, 0.8003, 0.4335], ["Ge", 0.4974, 0.986, 0.422], ["Ge", 0.7689, 0.2801, 0.4253], ["Ge", 0.5089, 0.5153, 0.4262], ["Ge", 0.711, 0.7272, 0.44], ["Ge", 0.1268, 0.3695, 0.3939], ["Ge", 0.3771, 0.1277, 0.3867], ["Ge", 0.1137, 0.9027, 0.3951], ["Ge", 0.3663, 0.6357, 0.3902], ["Ge", 0.624, 0.3848, 0.3843], ["Ge", 0.8813, 0.1304, 0.3864], ["Ge", 0.6293, 0.8613, 0.3862], ["Ge", 0.8635, 0.6391, 0.3899], ["Ge", 0.0053, 0.2541, 0.3449], ["Ge", 0.2467, 0.001, 0.3461], ["Ge", 0.004, 0.7588, 0.349], ["Ge", 0.2476, 0.4989, 0.3484], ["Ge", 0.5016, 0.2526, 0.3448], ["Ge", 0.7523, 0.9985, 0.3465], ["Ge", 0.497, 0.7465, 0.3444], ["Ge", 0.7542, 0.5071, 0.3442], ["Ge", 0.125, 0.125, 0.302], ["Ge", 0.375, 0.375, 0.302], ["Ge", 0.125, 0.625, 0.302], ["Ge", 0.375, 0.875, 0.302], ["Ge", 0.625, 0.125, 0.302], ["Ge", 0.875, 0.375, 0.302], ["Ge", 0.625, 0.625, 0.302], ["Ge", 0.875, 0.875, 0.302], ["Ge", 0.0, 0.0, 0.2589], ["Ge", 0.25, 0.25, 0.2589], ["Ge", 0.0, 0.5, 0.2589], ["Ge", 0.25, 0.75, 0.2589], ["Ge", 0.5, 0.0, 0.2589], ["Ge", 0.75, 0.25, 0.2589], ["Ge", 0.5, 0.5, 0.2589], ["Ge", 0.75, 0.75, 0.2589], ["Ge", 0.125, 0.375, 0.2157], ["Ge", 0.375, 0.125, 0.2157], ["Ge", 0.125, 0.875, 0.2157], ["Ge", 0.375, 0.625, 0.2157], ["Ge", 0.625, 0.375, 0.2157], ["Ge", 0.875, 0.125, 0.2157], ["Ge", 0.625, 0.875, 0.2157], ["Ge", 0.875, 0.625, 0.2157], ["Ge", 0.0, 0.25, 0.1726], ["Ge", 0.25, 0.0, 0.1726], ["Ge", 0.0, 0.75, 0.1726], ["Ge", 0.25, 0.5, 0.1726], ["Ge", 0.5, 0.25, 0.1726], ["Ge", 0.75, 0.0, 0.1726], ["Ge", 0.5, 0.75, 0.1726], ["Ge", 0.75, 0.5, 0.1726], ["Ge", 0.125, 0.125, 0.1294], ["Ge", 0.375, 0.375, 0.1294], ["Ge", 0.125, 0.625, 0.1294], ["Ge", 0.375, 0.875, 0.1294], ["Ge", 0.625, 0.125, 0.1294], ["Ge", 0.875, 0.375, 0.1294], ["Ge", 0.625, 0.625, 0.1294], ["Ge", 0.875, 0.875, 0.1294], ["Ge", 0.0007, 0.9958, 0.0876], ["Ge", 0.2545, 0.2492, 0.0846], ["Ge", 0.0017, 0.4972, 0.087], ["Ge", 0.2535, 0.7519, 0.0849], ["Ge", 0.5018, 0.9982, 0.084], ["Ge", 0.7527, 0.2508, 0.0851], ["Ge", 0.5002, 0.4998, 0.0856], ["Ge", 0.7486, 0.7566, 0.0848], ["Ge", 0.126, 0.3748, 0.0431], ["Ge", 0.379, 0.1276, 0.0391], ["Ge", 0.1241, 0.8763, 0.0437], ["Ge", 0.3809, 0.627, 0.0414], ["Ge", 0.6347, 0.387, 0.0424], ["Ge", 0.8711, 0.1094, 0.0445], ["Ge", 0.6085, 0.8601, 0.0382], ["Ge", 0.888, 0.6328, 0.0466], ["Ge", 0.0133, 0.2243, 0.0056], ["Ge", 0.2286, 0.0142, 0.9999], ["Ge", 0.0256, 0.7295, 0.9999], ["Ge", 0.2309, 0.5194, 0.0008], ["Ge", 0.5377, 0.2377, 0.0007], ["Ge", 0.7256, 0.0076, 0.9985], ["Ge", 0.5218, 0.6886, 0.9868], ["Ge", 0.7523, 0.5347, 0.0026], ["O", 0.7593, 0.0369, 0.8313], ["O", 0.0725, 0.6108, 0.8177], ["O", 0.0182, 0.6507, 0.5492], ["O", 0.3703, 0.2736, 0.9001], ["O", 0.4288, 0.4522, 0.6277], ["O", 0.4813, 0.7838, 0.9493], ["O", 0.5248, 0.2924, 0.9481], ["O", 0.9607, 0.7758, 0.9555], ["O", 0.2172, 0.3573, 0.6549], ["O", 0.6964, 0.8253, 0.5783], ["O", 0.288, 0.6602, 0.8509], ["Ta", 0.3225, 0.5525, 0.5957], ["Ta", 0.875, 0.5025, 0.7497], ["O", 0.9302, 0.9998, 0.474], ["O", 0.2199, 0.4532, 0.8558], ["Ta", 0.8509, 0.0501, 0.7801], ["O", 0.4858, 0.9278, 0.8013], ["Al", 0.4793, 0.2148, 0.8146], ["O", 0.8716, 0.3962, 0.6026], ["O", 0.9873, 0.396, 0.5228], ["O", 0.8028, 0.6129, 0.8807], ["O", 0.1673, 0.7819, 0.7593], ["O", 0.8649, 0.3941, 0.4493], ["Ta", 0.0241, 0.1349, 0.9199], ["O", 0.1607, 0.5494, 0.7077], ["Ta", 0.8751, 0.4971, 0.904], ["O", 0.8213, 0.4799, 0.9587], ["Al", 0.137, 0.6008, 0.8664], ["Ta", 0.301, 0.2297, 0.6345], ["O", 0.5385, 0.4701, 0.7859], ["O", 0.8459, 0.447, 0.6981], ["O", 0.7633, 0.6463, 0.6354], ["Al", 0.5037, 0.1669, 0.9072], ["Al", 0.777, 0.7937, 0.6203], ["O", 0.8267, 0.3594, 0.8723], ["O", 0.5345, 0.1827, 0.5199], ["O", 0.3958, 0.3451, 0.8246], ["O", 0.1269, 0.2237, 0.8893], ["O", 0.6602, 0.1661, 0.89], ["O", 0.5408, 0.7701, 0.7299], ["Ta", 0.1262, 0.6279, 0.7655], ["Al", 0.9713, 0.8667, 0.6622], ["O", 0.0347, 0.5281, 0.8985], ["O", 0.4506, 0.2013, 0.6031], ["O", 0.9608, 0.6445, 0.748], ["O", 0.2097, 0.9187, 0.8231], ["O", 0.5919, 0.3152, 0.7251], ["O", 0.3648, 0.6903, 0.5621], ["O", 0.078, 0.7784, 0.68], ["O", 0.9094, 0.8876, 0.5415], ["O", 0.3995, 0.8896, 0.4499], ["Ta", 0.1378, 0.3724, 0.7112], ["O", 0.3184, 0.9871, 0.5345], ["O", 0.6096, 0.6105, 0.4516], ["O", 0.2728, 0.9239, 0.961], ["Ta", 0.4298, 0.4319, 0.9301], ["Al", 0.906, 0.2869, 0.4964], ["O", 0.4329, 0.254, 0.6769], ["O", 0.239, 0.2041, 0.5775], ["Ta", 0.8439, 0.5052, 0.643], ["Al", 0.1171, 0.6399, 0.6661], ["O", 0.0228, 0.5767, 0.4694], ["O", 0.1973, 0.4857, 0.5711], ["Al", 0.0013, 0.7924, 0.5673], ["O", 0.1299, 0.623, 0.9819], ["Ta", 0.2171, 0.1217, 0.528], ["Ta", 0.2548, 0.294, 0.8582], ["O", 0.9947, 0.0124, 0.6757], ["O", 0.8009, 0.9018, 0.6628], ["O", 0.0579, 0.9779, 0.9163], ["Ta", 0.5624, 0.6173, 0.7554], ["Al", 0.3462, 0.4098, 0.4992], ["O", 0.4641, 0.1128, 0.8543], ["O", 0.1864, 0.0869, 0.4623], ["O", 0.0735, 0.0643, 0.5367], ["O", 0.7545, 0.2332, 0.4779], ["O", 0.2765, 0.5415, 0.7798], ["Al", 0.4812, 0.9557, 0.8538], ["Al", 0.6427, 0.3616, 0.7741], ["Ta", 0.773, 0.2188, 0.8506], ["Ta", 0.5283, 0.4081, 0.6751], ["O", 0.1846, 0.0523, 0.7434], ["O", 0.2374, 0.7724, 0.4877], ["Al", 0.1102, 0.0937, 0.696], ["O", 0.7859, 0.406, 0.7839], ["O", 0.7226, 0.6069, 0.752], ["Ta", 0.8028, 0.073, 0.6748], ["Al", 0.6579, 0.1172, 0.4949], ["O", 0.6584, 0.147, 0.9912], ["Al", 0.406, 0.9102, 0.9352], ["O", 0.6766, 0.6658, 0.9884], ["O", 0.7692, 0.9814, 0.9476], ["O", 0.2539, 0.3003, 0.7389], ["O", 0.6521, 0.1222, 0.684], ["Ta", 0.3836, 0.5355, 0.8237], ["O", 0.3705, 0.8845, 0.8824], ["Al", 0.0049, 0.8319, 0.909], ["O", 0.2324, 0.5073, 0.4947], ["Ta", 0.7576, 0.9729, 0.8899], ["O", 0.5018, 0.5406, 0.7073], ["Ta", 0.284, 0.8212, 0.5382], ["O", 0.5034, 0.5376, 0.9638], ["O", 0.4444, 0.4147, 0.4596], ["O", 0.6785, 0.2999, 0.5745], ["O", 0.6323, 0.2493, 0.8113], ["Al", 0.5206, 0.1695, 0.7135], ["O", 0.2804, 0.4518, 0.9537], ["O", 0.4355, 0.1716, 0.7651], ["O", 0.2455, 0.6337, 0.6346], ["O", 0.9526, 0.249, 0.9563], ["O", 0.8852, 0.1946, 0.5419], ["O", 0.2305, 0.1077, 0.6603], ["O", 0.1533, 0.833, 0.5683], ["O", 0.8834, 0.1966, 0.8052], ["O", 0.1202, 0.1231, 0.9781], ["Ta", 0.083, 0.5249, 0.5209], ["Al", 0.7533, 0.8651, 0.532], ["Ta", 0.556, 0.9202, 0.7515], ["O", 0.9845, 0.9608, 0.7796], ["O", 0.2818, 0.2621, 0.4932], ["O", 0.8731, 0.8642, 0.8816], ["O", 0.8853, 0.1237, 0.8874], ["O", 0.7147, 0.9605, 0.756], ["O", 0.2295, 0.1916, 0.8146], ["O", 0.0535, 0.2389, 0.6976], ["O", 0.9356, 0.805, 0.6146], ["O", 0.4526, 0.5022, 0.8802], ["Al", 0.2478, 0.8157, 0.8589], ["O", 0.0281, 0.4251, 0.7537], ["Al", 0.8249, 0.2569, 0.587], ["O", 0.9972, 0.5597, 0.6461], ["O", 0.4777, 0.6661, 0.8032], ["Al", 0.1391, 0.9265, 0.7779], ["O", 0.733, 0.7837, 0.4878], ["O", 0.5963, 0.0642, 0.4513], ["Ta", 0.5234, 0.2844, 0.5624], ["O", 0.4811, 0.015, 0.7149], ["O", 0.4748, 0.0458, 0.9361], ["O", 0.7413, 0.0197, 0.5233], ["O", 0.6667, 0.4243, 0.6504], ["Al", 0.277, 0.1665, 0.7652], ["O", 0.8544, 0.123, 0.7274], ["O", 0.8342, 0.1561, 0.6277], ["O", 0.0134, 0.2227, 0.4648], ["O", 0.1209, 0.7559, 0.8849], ["O", 0.4258, 0.416, 0.546], ["Al", 0.9099, 0.0393, 0.5255], ["O", 0.6132, 0.91, 0.8772]]}, "structure_after_r2scan": {"lattice_angstrom": [[11.361, 0.0, 0.0], [0.0, 11.361, 0.0], [0.0, 0.0, 32.913]], "sites_fractional": [["Ge", 0.9963, 0.0461, 0.4307], ["Ge", 0.2125, 0.2145, 0.4446], ["Ge", 0.976, 0.4882, 0.4243], ["Ge", 0.2805, 0.7965, 0.434], ["Ge", 0.4908, 0.9869, 0.4224], ["Ge", 0.764, 0.2758, 0.4244], ["Ge", 0.507, 0.5136, 0.4271], ["Ge", 0.7059, 0.727, 0.4377], ["Ge", 0.1291, 0.3699, 0.3927], ["Ge", 0.3644, 0.1343, 0.3919], ["Ge", 0.1245, 0.8976, 0.3937], ["Ge", 0.3639, 0.6327, 0.3909], ["Ge", 0.6191, 0.3845, 0.3845], ["Ge", 0.8658, 0.1324, 0.3819], ["Ge", 0.6205, 0.8631, 0.3857], ["Ge", 0.8596, 0.6353, 0.3909], ["Ge", 0.0047, 0.2539, 0.3443], ["Ge", 0.2519, 0.0052, 0.3455], ["Ge", 0.0009, 0.756, 0.3491], ["Ge", 0.2477, 0.4985, 0.347], ["Ge", 0.4961, 0.2476, 0.3457], ["Ge", 0.7451, 0.9934, 0.3441], ["Ge", 0.4941, 0.7433, 0.3439], ["Ge", 0.7527, 0.5049, 0.3439], ["Ge", 0.125, 0.125, 0.302], ["Ge", 0.375, 0.375, 0.302], ["Ge", 0.125, 0.625, 0.302], ["Ge", 0.375, 0.875, 0.302], ["Ge", 0.625, 0.125, 0.302], ["Ge", 0.875, 0.375, 0.302], ["Ge", 0.625, 0.625, 0.302], ["Ge", 0.875, 0.875, 0.302], ["Ge", 0.0, 0.0, 0.2589], ["Ge", 0.25, 0.25, 0.2589], ["Ge", 0.0, 0.5, 0.2589], ["Ge", 0.25, 0.75, 0.2589], ["Ge", 0.5, 0.0, 0.2589], ["Ge", 0.75, 0.25, 0.2589], ["Ge", 0.5, 0.5, 0.2589], ["Ge", 0.75, 0.75, 0.2589], ["Ge", 0.125, 0.375, 0.2157], ["Ge", 0.375, 0.125, 0.2157], ["Ge", 0.125, 0.875, 0.2157], ["Ge", 0.375, 0.625, 0.2157], ["Ge", 0.625, 0.375, 0.2157], ["Ge", 0.875, 0.125, 0.2157], ["Ge", 0.625, 0.875, 0.2157], ["Ge", 0.875, 0.625, 0.2157], ["Ge", 0.0, 0.25, 0.1726], ["Ge", 0.25, 0.0, 0.1726], ["Ge", 0.0, 0.75, 0.1726], ["Ge", 0.25, 0.5, 0.1726], ["Ge", 0.5, 0.25, 0.1726], ["Ge", 0.75, 0.0, 0.1726], ["Ge", 0.5, 0.75, 0.1726], ["Ge", 0.75, 0.5, 0.1726], ["Ge", 0.125, 0.125, 0.1294], ["Ge", 0.375, 0.375, 0.1294], ["Ge", 0.125, 0.625, 0.1294], ["Ge", 0.375, 0.875, 0.1294], ["Ge", 0.625, 0.125, 0.1294], ["Ge", 0.875, 0.375, 0.1294], ["Ge", 0.625, 0.625, 0.1294], ["Ge", 0.875, 0.875, 0.1294], ["Ge", 0.9998, 0.9958, 0.088], ["Ge", 0.2539, 0.2481, 0.0852], ["Ge", 0.0021, 0.496, 0.0875], ["Ge", 0.2539, 0.75, 0.0855], ["Ge", 0.5014, 0.9972, 0.0842], ["Ge", 0.7526, 0.2493, 0.0854], ["Ge", 0.5006, 0.4984, 0.0861], ["Ge", 0.7485, 0.7557, 0.0852], ["Ge", 0.1231, 0.3701, 0.0431], ["Ge", 0.3749, 0.1239, 0.0393], ["Ge", 0.121, 0.8721, 0.0445], ["Ge", 0.3793, 0.6225, 0.0418], ["Ge", 0.6326, 0.3833, 0.0422], ["Ge", 0.8696, 0.1079, 0.0442], ["Ge", 0.6069, 0.8569, 0.0387], ["Ge", 0.8842, 0.6277, 0.0469], ["Ge", 0.0112, 0.2201, 0.0056], ["Ge", 0.2252, 0.0079, 0.0009], ["Ge", 0.0237, 0.7237, 0.0013], ["Ge", 0.2293, 0.514, 0.0026], ["Ge", 0.5337, 0.233, 0.002], ["Ge", 0.7234, 0.0045, 1.0], ["Ge", 0.5201, 0.688, 0.9892], ["Ge", 0.7494, 0.5285, 0.0026], ["O", 0.7584, 0.0249, 0.833], ["O", 0.0719, 0.6022, 0.8144], ["O", 0.0148, 0.6274, 0.5479], ["O", 0.3652, 0.2679, 0.8994], ["O", 0.4321, 0.431, 0.627], ["O", 0.4765, 0.7791, 0.9507], ["O", 0.5155, 0.2865, 0.9494], ["O", 0.9599, 0.765, 0.9561], ["O", 0.2208, 0.3393, 0.6526], ["O", 0.7045, 0.8078, 0.5763], ["O", 0.2845, 0.6489, 0.8498], ["Ta", 0.3276, 0.5304, 0.5929], ["Ta", 0.8775, 0.4851, 0.7469], ["O", 0.9236, 0.9914, 0.4717], ["O", 0.2085, 0.4412, 0.8555], ["Ta", 0.8492, 0.036, 0.7799], ["O", 0.4802, 0.9144, 0.8027], ["Al", 0.4761, 0.2067, 0.8138], ["O", 0.8801, 0.3753, 0.5995], ["O", 0.0124, 0.3694, 0.5152], ["O", 0.782, 0.5966, 0.8804], ["O", 0.166, 0.7732, 0.7571], ["O", 0.8808, 0.3715, 0.4468], ["Ta", 0.0211, 0.1257, 0.9206], ["O", 0.1657, 0.534, 0.7066], ["Ta", 0.8647, 0.4875, 0.9031], ["O", 0.8165, 0.4716, 0.9584], ["Al", 0.1307, 0.5909, 0.864], ["Ta", 0.3086, 0.2133, 0.632], ["O", 0.5407, 0.4527, 0.7834], ["O", 0.8435, 0.4282, 0.6959], ["O", 0.7729, 0.626, 0.6325], ["Al", 0.4948, 0.1626, 0.9071], ["Al", 0.7838, 0.7744, 0.618], ["O", 0.8225, 0.3477, 0.8715], ["O", 0.5361, 0.168, 0.5184], ["O", 0.3926, 0.3377, 0.8241], ["O", 0.1244, 0.2106, 0.8889], ["O", 0.6499, 0.1667, 0.8895], ["O", 0.5381, 0.7552, 0.7314], ["Ta", 0.1275, 0.6182, 0.7624], ["Al", 0.9779, 0.8477, 0.6595], ["O", 0.0221, 0.5258, 0.8956], ["O", 0.4667, 0.1884, 0.6031], ["O", 0.9624, 0.628, 0.7445], ["O", 0.2105, 0.9073, 0.8218], ["O", 0.5993, 0.2948, 0.7232], ["O", 0.371, 0.67, 0.5616], ["O", 0.0818, 0.7563, 0.6775], ["O", 0.9167, 0.8713, 0.5389], ["O", 0.4054, 0.8788, 0.4507], ["Ta", 0.1385, 0.3559, 0.7076], ["O", 0.3299, 0.9629, 0.5403], ["O", 0.6089, 0.6091, 0.4513], ["O", 0.2673, 0.916, 0.9621], ["Ta", 0.4258, 0.4283, 0.9313], ["Al", 0.9253, 0.2641, 0.4901], ["O", 0.4376, 0.2374, 0.6763], ["O", 0.2545, 0.1912, 0.577], ["Ta", 0.8485, 0.4826, 0.6401], ["Al", 0.123, 0.6184, 0.6634], ["O", 0.0249, 0.5665, 0.4675], ["O", 0.1993, 0.4687, 0.5687], ["Al", 0.0051, 0.7713, 0.5642], ["O", 0.1316, 0.6208, 0.984], ["Ta", 0.2311, 0.0968, 0.5269], ["Ta", 0.25, 0.2844, 0.8572], ["O", 0.0006, 0.9934, 0.6732], ["O", 0.8067, 0.8818, 0.6607], ["O", 0.0522, 0.9683, 0.9171], ["Ta", 0.5652, 0.5992, 0.7534], ["Al", 0.3476, 0.4011, 0.4991], ["O", 0.4578, 0.1055, 0.8537], ["O", 0.2291, 0.0671, 0.4697], ["O", 0.0848, 0.0446, 0.5365], ["O", 0.7668, 0.2159, 0.4759], ["O", 0.277, 0.5328, 0.779], ["Al", 0.4765, 0.9483, 0.8548], ["Al", 0.6462, 0.3449, 0.7719], ["Ta", 0.7677, 0.206, 0.851], ["Ta", 0.5342, 0.3886, 0.6727], ["O", 0.184, 0.0398, 0.7421], ["O", 0.2374, 0.7621, 0.4869], ["Al", 0.1152, 0.0779, 0.6931], ["O", 0.7877, 0.3931, 0.7821], ["O", 0.7245, 0.5916, 0.7496], ["Ta", 0.8073, 0.0533, 0.6718], ["Al", 0.6648, 0.1044, 0.4945], ["O", 0.6511, 0.14, 0.9909], ["Al", 0.3995, 0.903, 0.9356], ["O", 0.6743, 0.6589, 0.9883], ["O", 0.7652, 0.9743, 0.9486], ["O", 0.2519, 0.2866, 0.7371], ["O", 0.656, 0.0986, 0.6821], ["Ta", 0.3839, 0.5259, 0.8231], ["O", 0.3658, 0.8743, 0.8828], ["Al", 0.0038, 0.8211, 0.9096], ["O", 0.2419, 0.5091, 0.4935], ["Ta", 0.7566, 0.9597, 0.8911], ["O", 0.5092, 0.5221, 0.7047], ["Ta", 0.2892, 0.801, 0.538], ["O", 0.498, 0.5339, 0.9646], ["O", 0.4538, 0.4107, 0.4621], ["O", 0.6886, 0.2815, 0.5693], ["O", 0.6302, 0.2369, 0.8103], ["Al", 0.5243, 0.1521, 0.7119], ["O", 0.277, 0.4452, 0.9553], ["O", 0.4341, 0.1606, 0.7645], ["O", 0.2511, 0.6101, 0.6328], ["O", 0.9503, 0.2424, 0.9562], ["O", 0.902, 0.1792, 0.5378], ["O", 0.2368, 0.0916, 0.6584], ["O", 0.1565, 0.8083, 0.5674], ["O", 0.8764, 0.1837, 0.8038], ["O", 0.1149, 0.1148, 0.9787], ["Ta", 0.0896, 0.5102, 0.5173], ["Al", 0.7587, 0.8552, 0.5303], ["Ta", 0.5504, 0.9055, 0.7529], ["O", 0.9837, 0.9478, 0.7811], ["O", 0.2669, 0.2639, 0.4956], ["O", 0.869, 0.8481, 0.8831], ["O", 0.8781, 0.1125, 0.8889], ["O", 0.7074, 0.9485, 0.7592], ["O", 0.2271, 0.182, 0.8132], ["O", 0.0545, 0.2211, 0.6947], ["O", 0.9415, 0.7862, 0.612], ["O", 0.4445, 0.4953, 0.8803], ["Al", 0.246, 0.8045, 0.8579], ["O", 0.0279, 0.4061, 0.7505], ["Al", 0.8338, 0.2371, 0.5825], ["O", 0.0032, 0.5323, 0.6465], ["O", 0.4826, 0.6491, 0.8029], ["Al", 0.1382, 0.9164, 0.777], ["O", 0.7347, 0.7804, 0.4855], ["O", 0.6025, 0.0496, 0.4515], ["Ta", 0.5307, 0.2708, 0.5608], ["O", 0.4801, 0.0009, 0.7154], ["O", 0.4648, 0.0402, 0.9351], ["O", 0.7482, 0.0107, 0.525], ["O", 0.6723, 0.4035, 0.6469], ["Al", 0.2757, 0.1544, 0.7641], ["O", 0.8557, 0.0979, 0.7256], ["O", 0.8377, 0.1372, 0.6244], ["O", 0.042, 0.1894, 0.4566], ["O", 0.1177, 0.7468, 0.8835], ["O", 0.4276, 0.4026, 0.5465], ["Al", 0.9222, 0.0231, 0.5238], ["O", 0.6088, 0.904, 0.8786]]}, "definitions": "The barrier for holes is the channel's valence edge less the insulator's, and that for electrons is the insulator's conduction edge less the channel's. By our own rule, the glass's valence edge passes over one filled level for every 20 anions, which in oxides usually puts it 0.2 to 0.7 eV under the highest, and with nitrogen can put it further. Its conduction edge passes over up to as many empty levels that are spread over fewer than ten atoms.", "run_times": ["r²SCAN and HSE06 on the channel's crystal in our DFT code (8 atoms): 44 s on 16 vCPUs (Intel Xeon).", "melt, quench and vibrations of the glass with PET-MAD, 6 runs (108 atoms): 1,697 to 1,790 s each on 4 vCPUs (AMD EPYC).", "r²SCAN relaxation of the glass in our DFT code, 6 runs (108 atoms): 125 to 575 s each on 16 vCPUs (AMD EPYC).", "levels of the glass in our DFT code, once with HSE06 and twice with dielectric-dependent PBE0, 6 runs (108 atoms): 189 to 618 s each on 16 vCPUs (AMD EPYC, Intel Xeon).", "melt and quench of the insulator on the channel with PET-MAD, 10 runs (236 atoms): 1,163 to 2,434 s each on 16 vCPUs (AMD EPYC).", "r²SCAN relaxation of the stack in our DFT code, 10 runs (236 atoms): 237 to 800 s each on 16 vCPUs (AMD EPYC, Intel Xeon)."]}